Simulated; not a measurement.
{"formula": "Zr2N2Se", "space_group": "P6_3/mmc", "property": "point defect", "of": {"defect": "interstitial Zr"}, "method": {"name": "HSE06 supercell at one k-point, with the atoms held where r²SCAN left them after a search in PBEsol, and corrected for its size", "program": "VASP 6.6.1, with our DFT code for the band gap and the permittivities, and pydefect 0.10.1 for the correction"}, "notes": ["Charges from +4 to 0 were calculated, in a supercell of 70 atoms whose images lie 9.7 Å apart. There, at one mean-value k-point, away from Γ, VASP relaxed 15 defect structures with PBEsol, and then, with r²SCAN, the best at each charge that the defect held. A relaxation stops, often at its first step in the second functional, once it is predicted to gain under 4 meV more in the first or 8 meV in the second, and that gain is counted. One that runs out of steps may have up to 50 meV left. The size correction (after Kumagai and Oba) uses a static permittivity of 21 to 28 by axis.", "Where Zr has a partly filled d or f shell, its levels are less sure, since its structures and spins come from semilocal functionals, and a hybrid too can misplace such a shell.", "Each charge's spin was chosen at a k-point that splits degenerate levels, and in PBEsol unless another came close there, so a higher one may be the true one. Only its likeliest places were calculated, so a lower one may have been missed. Only the nearest neighbours are listed, so longer bonds may be left out."], "caution": "Some of these results are doubtful; see the notes after them.", "structure": {"cell": {"a": 3.653, "c": 13.259}, "sites": [["Zr", "4f", "1/3", "2/3", 0.0982], ["N", "4f", "1/3", "2/3", 0.5658], ["Se", "2b", 0, 0, 0.25]], "relaxed_in": "r²SCAN", "starting_structure": "a calculated one from the Materials Project"}, "values": {"host_band_gap_eV": 1.16, "stable_charges": null, "transition_levels": [{"charges": "+4/+3", "above_valence_band_eV": 0.43, "below_conduction_band_eV": 0.72}, {"charges": "+3/+2", "above_valence_band_eV": 0.81, "below_conduction_band_eV": 0.34}, {"charges": "+2/+1", "above_valence_band_eV": null, "below_conduction_band_eV": null}, {"charges": "+1/0", "above_valence_band_eV": null, "below_conduction_band_eV": null}]}, "ground_state": {"method": "r²SCAN", "program": "our DFT code", "energy_above_hull_meV_per_atom": 0, "magnetic_order": "none"}, "notes_on_the_results": {"notes": ["VASP then ran HSE06 on seven of the defect's structures and on the perfect cell, with the atoms held. Those are the states that were stable in r²SCAN or might become so, with any other spin that lay lowest in PBEsol but that neither of the two could hold, and the hybrid hasn't tested any other charge. The valence-band top is the perfect cell's highest level, moved by r²SCAN's step from its k-point to the true top, and the gap of 1.2 eV is HSE06's by our DFT code.", "As the Fermi level rises through the gap, the defect's charge seems to go from +4 to +3, then +2, then +1, then 0. (+4/+3) lies 0.43 eV above the valence-band top and 0.72 eV below the conduction-band bottom. (+3/+2) lies 0.81 eV above the valence-band top and 0.34 eV below the conduction-band bottom. (+2/+1) isn't settled: at a charge of +1, a further electron may well be held like the one before it, but this method can't show by how much. (+1/0) isn't settled: at a charge of +1, a further electron may well be held like the one before it, but this method can't show by how much. It isn't known whether the defect can turn negative.", "Counting from the valence-band top, the study from r²SCAN's energies, in the same gap, has (+4/+3) at 0.44 eV; (+3/+2) at 0.78 eV; (+2/+1) not settled; (+1/0) not settled. Not all of that study's levels are settled.", "At a charge of +4, it has 2 N at 2.18 Å and 3 Se at 2.44 Å. At a charge of +3, with one unpaired electron and 49% of the atoms' spin on one Zr, it has 2 N at 2.25 Å and 3 Se at 2.41 to 2.48 Å. At a charge of +2, with two unpaired electrons and 46% of the atoms' spin on one Zr, it has 2 N at 2.30 Å and 3 Se at 2.43 Å.", "These further numbers aren't settled. By HSE06's own states, at +4, +3, +2, +1 and 0, (+1/0) lies 0.05 eV inside the conduction band, and (+2/+1) lies 0.13 eV inside the conduction band.", "In r²SCAN another spin lay about as low at a charge of +2. The hybrid may not have been run with that spin, so such a charge may be more stable than it seems here.", "The remaining notes are on the crystal's structure and ground state.", "Learned potentials relaxed some other structures of this formula and put them higher, and DFT didn't calculate them, so one may still be lower.", "At its size, the gap in r²SCAN is typically 20 to 40% too narrow, by our tests, and can be under half the real one."], "on_the_method": {"known_error": "This sort of defect wasn't checked systematically, but donors' levels deeper than 0.1 eV were 0.3 eV from measured ones on average, and anion vacancies' 0.5 eV."}}, "run_times": {"this_property": ["Our DFT code, r²SCAN single point (10 atoms, 98 k-points): 6 s on 4 vCPUs (Intel Xeon Platinum 8488C).", "Our DFT code, HSE06 single point with band energies (10 atoms, 128 k-points, bands at 1 k-point): 42 s on 16 vCPUs (Intel Xeon).", "Our DFT code, r²SCAN single point with band energies (10 atoms, 192 k-points, bands at 4 k-points): 6 s on 4 vCPUs (Intel Xeon).", "Our DFT code, r²SCAN DFPT Γ-point phonons, permittivity and Born charges with their ground state (10 atoms, 128 k-points, further k-points of its own for the field's response): 19 s on 16 vCPUs (AMD EPYC).", "pydefect, finite-size charge corrections, 28 runs: 2 to 4 s each on 4 vCPUs, summing to 73 s.", "Its runs, timed or not, include those on the perfect crystal, and the semilocal search for the defect's structures."]}}